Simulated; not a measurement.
{"formula": "V3FeRu4", "space_group": "R-3m", "property": "relaxed structure and formation energy", "method": {"name": "r²SCAN", "program": "dft", "known_error": "On magnetic metals in our tests, it missed measured formation enthalpies by 0.08 eV per atom and volumes by 2% on average. Its competing phases and elements may have used any of our builds. Put on one zero, their energies agreed within 0.13 meV per atom in nine of ten, but about one magnetic run in fifty ended in another state."}, "notes": ["A learned potential took the relaxation's first steps, and DFT finished it. No distortion of lower symmetry was looked for, except any that an order of spins or orbitals brings, so the crystal may be unstable against one.", "The hull is built from a list of measured and predicted phases of these elements, in the same method. Most of those were relaxed by a learned potential and then loosely by DFT, which in a few left the potential's cell as it was.", "In our tests the cohesive energies of 22 transition metals missed by 0.4 eV per atom on average, and a compound carries its elements' errors in proportion.", "The states at the Fermi level are averaged over about 0.1 eV.", "A label such as V1 counts that element's sites, in the structure's order.", "The formation energy is relative to bcc V, ferromagnetic bcc Fe and hcp Ru.", "Our list of phases has no other structure of this formula, so none was compared.", "r²SCAN puts the magnetic metals Cr, Fe and Co too low in energy beside many of their compounds, so one that has been made can seem unstable, most of all where that element is among its competing phases. In our tests, the formation energies of CoSb, Co₂P, Zr₂Co, HfCo₂, FeGe, FeSi and Cr₃Si lay about 0.1 to 0.2 eV per atom above measured ones, but those of Pt's alloys with Cr or Fe (CrPt₃, FePt, FePt₃ and Fe₃Pt) lay about as far below.", "r²SCAN can give a metal moments that are too large, or that the real one lacks, and can choose the wrong order."], "structure": {"cell": {"a": 4.22, "c": 20.703}, "sites": [["V", "3a", 0, 0, 0], ["V", "6c", 0, 0, 0.2457], ["Fe", "3b", 0, 0, 0.5], ["Ru", "6c", 0, 0, 0.122], ["Ru", "6c", 0, 0, 0.3722]], "relaxed_in": "r²SCAN", "before_relaxation": {"source": "a calculated one from the Alexandria database", "space_group": "R-3m", "cell": {"a": 4.245, "c": 20.8}, "sites": [["V", "3a", 0, 0, 0], ["V", "6c", 0, 0, 0.2441], ["Fe", "3b", 0, 0, 0.5], ["Ru", "6c", 0, 0, 0.1204], ["Ru", "6c", 0, 0, 0.3716]]}}, "values": {"formation_energy_eV_per_atom": -0.274, "energy_above_hull_meV_per_atom": 0, "cohesive_energy_eV_per_atom": 5.76, "band_gap_eV": 0.0, "states_at_fermi_level_per_eV_per_atom": 0.75, "unenhanced_sommerfeld_coefficient_mJ_per_K2_per_mol_of_atoms": 1.77, "density_g_per_cm3": 9.56, "volume_Å3_per_atom": 13.31, "magnetic_order": "ferrimagnetic", "kind_of_order_is_decided_in_this_method": true, "net_moment_μB_per_formula_unit": 2.93, "dimensions_of_bonding": 3, "is_polar": false, "nearest_neighbours_Å": {"V–Ru": 2.53, "Fe–Ru": 2.61}, "neighbours": {"V1": "8 Ru (2 at 2.53 and 6 at 2.57 Å) and 6 V at 3.04 Å", "V2": "8 Ru at 2.54 to 2.64 Å, 3 Fe at 2.93 Å and 3 V at 3.04 Å", "Fe": "8 Ru (6 at 2.61 and 2 at 2.65 Å) and 6 V at 2.93 Å", "Ru1": "5 V (1 at 2.53, 3 at 2.54 and 1 at 2.56 Å), 3 Fe at 2.61 Å and 6 Ru (3 at 2.98 and 3 at 3.06 Å)", "Ru2": "7 V (3 at 2.57, 1 at 2.62 and 3 at 2.64 Å), 1 Fe at 2.65 Å and 6 Ru (3 at 2.92 and 3 at 2.98 Å)"}, "lowest_mixture_of_other_formulas": [{"formula": "VFeRu2", "space_group": "Fm-3m", "share_of_atoms": 0.5, "formation_energy_eV_per_atom": -0.219, "structure_is_from": "the Materials Project"}, {"formula": "V5Ru3", "space_group": "Cmmm", "share_of_atoms": 0.25, "formation_energy_eV_per_atom": -0.367, "structure_is_from": "Alexandria"}, {"formula": "V3Ru5", "space_group": "Pbam", "share_of_atoms": 0.25, "formation_energy_eV_per_atom": -0.29, "structure_is_by_analogy": true}], "energy_above_that_mixture_meV_per_atom": -1}, "run_times": {"relaxation_and_ground_state": ["The learned potential PET-OMat, first guess at the structure, which DFT may not use (8 atoms): 9 s on 4 vCPUs (AMD EPYC).", "r²SCAN single point (8 atoms, 108 k-points, spin-polarised): 1.8 min on 4 vCPUs (AMD EPYC).", "r²SCAN relaxation, 3 runs (spin-polarised): from 13 s (8 atoms, 392 k-points, 5 steps) to 39 s (32 atoms, 100 k-points, 5 steps) on 16 vCPUs (AMD EPYC), summing to 70 s.", "r²SCAN single point, 6 runs (8 atoms): from 8 s (500 k-points, light settings) to 28 s (864 k-points, spin-polarised) on 4 vCPUs (AMD EPYC), summing to 94 s.", "r²SCAN single point, 8 runs (spin-polarised): from 9 s (16 atoms, 256 k-points, light settings) to 56 s (32 atoms, 400 k-points) on 16 vCPUs (AMD EPYC), summing to 3.4 min.", "r²SCAN single point with band energies (8 atoms, 1,600 k-points, bands at 213 k-points, spin-polarised): 25 s on 16 vCPUs (AMD EPYC).", "Together these used 94 vCPU-minutes."]}}